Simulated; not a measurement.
{"formula": "BiCmI6", "space_group": "C2", "property": "Bader charges", "method": {"name": "r²SCAN+rVV10, with Bader's analysis of the density", "program": "our DFT code", "known_error": "In our tests on over 100 crystals, our DFT code's and VASP's mean charges of an element differed by 0.01 e in the median, and by about 0.3 e at most, in perchlorates, where our DFT code's match a calculation with all the electrons."}, "notes": ["A Bader charge is not an oxidation state: in a salt it's usually smaller, and in an alloy it also counts how the atoms share the space.", "Our own script averages the atoms' charges, and gives any maximum of the density on a bond between two like atoms of a non-metal or metalloid to those atoms.", "The values leave out spin–orbit coupling.", "The remaining notes are on the crystal's structure and ground state.", "Nearly all the compounds of Cm from which the hull is built are copies of like elements' compounds, so a missing competing phase is likelier than usual.", "Without spin–orbit coupling, the gap in r²SCAN+rVV10 of a compound of Pb, Bi or Po can be far wider than the real one, as it is in PbTe and Bi₂Te₃.", "With spin–orbit coupling a gap in r²SCAN+rVV10 is usually too narrow, so it needn't be nearer the real one than the gap without.", "r²SCAN+rVV10 can choose the wrong magnetic order, or give one to a crystal that really has none."], "caution": "The crystal's structure or ground state is in some doubt; see the notes after the results.", "values": {"mean_charges_e": {"Bi": 1.19, "Cm": 1.79, "I": -0.5}, "mean_basin_volumes_Å3": {"Bi": 24.2, "Cm": 21.4, "I": 50.0}}, "structure": {"cell": {"a": 7.597, "b": 13.149, "c": 7.433, "beta": 109.73}, "sites": [["Bi", "2a", 0, 0, 0], ["Cm", "2a", 0, 0.3333, 0], ["I", "4c", 0.246, 0.1669, 0.2577], ["I", "4c", 0.2482, 0.3348, 0.7461], ["I", "4c", 0.2482, 0.9984, 0.7463]], "relaxed_in": "r²SCAN+rVV10", "starting_structure": "a guess, made by putting other elements into another crystal's structure, with its cell estimated from like compounds, by learned potentials and a fit to DFT's volumes"}, "ground_state": {"method": "r²SCAN+rVV10", "program": "our DFT code", "energy_above_hull_meV_per_atom": 9, "magnetic_order": "ferromagnetic", "kind_of_order_is_decided_in_this_method": false}, "notes_on_the_results": {"notes": ["The remaining notes are on the crystal's structure and ground state.", "The magnetic order is undecided, since the lowest states are too close to rank with confidence. The spins lie 7.4 Å or more apart and hardly couple, so they would be paramagnetic at all but the lowest temperatures.", "The gap depends on the order: in r²SCAN+rVV10 and on the same k-points, another state, with opposed spins and no net moment, has a gap that is 0.11 eV wider."]}, "run_times": {"this_property": ["Our DFT code, r²SCAN+rVV10 single point with Bader charges (8 atoms, 180 k-points, spin-polarised): 1.9 min on 16 vCPUs (Intel Xeon)."]}}